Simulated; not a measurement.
{"property": "core-level binding energies and their shifts (XPS)", "surface": "bare NiSi(010), in the setting Pnma, whose b is the shortest axis", "species": "Sn(NMe2)4 (tetrakis(dimethylamido)tin), adsorbed whole. 2 of its N are each bonded to 1 Ni of the surface; its Sn is bonded to 1 Ni and 1 Si of the surface.", "structure_from": "r²SCAN+rVV10 in our DFT code relaxed it, after a search with a learned potential. It's the lowest structure found in which the adsorbate stays whole, but the search also met a lower product of a reaction. In that functional it lies at -2.73 eV from the clean slab and the free adsorbate.", "series": ["Core levels after adsorption of the compounds M(NMe2)4 on bare NiSi(010), in the setting Pnma, whose b is the shortest axis, changing the central atom M", "Core levels after adsorption of Sn(NMe2)4 on bare silicides and aluminides, changing the compound"], "slab": "The slab was cut from the bulk crystal, with 5 atomic layers. The lowest 2 are held at the bulk's places. Its pattern was then repeated in a wider cell. Here its cell has 80 Ni, 80 Si, Sn, 8 C, 4 N and 24 H in all, on 2.26 nm², which makes 0.44 of the added species per nm². This five-layer slab takes a (1×2) distortion of up to 0.5 Å, which is calculated and not a measured one, and an adsorbate can change it. The clean face is metastable, as a rearranged form of a slab of 80 atoms lies about 0.1 eV lower in r²SCAN+rVV10.", "definition": "A binding energy is the energy that takes one electron out of that atom's core shell, with the other electrons relaxed and the nuclei held, as in the main line of an X-ray photoelectron spectrum (XPS). It counts from the Fermi level. For a shift from a gas, the clean face's work function is added. A shift is this line less the other, so that a positive one is a higher binding energy. Its initial-state part is the change in the depth of the shell's Kohn–Sham level without a hole, and its final-state part is the rest, which is negative where the hole is better screened. Satellites, multiplets and vibrations are left out.", "method": "Plane-wave PAW DFT in VASP 6.6.1, in r²SCAN, RPBE and PBEsol, all on that one structure, with a cutoff of 450 eV, real-space projectors, Gaussian smearing of 0.15 eV, a shifted 2×2 mesh, and the Coulomb kernel cut off across the vacuum. The PAW files are Ni, Si_GW, Sn_d, C, N_GW and H. Each energy is the difference of two self-consistent total energies, with and without the hole (ΔSCF). The hole is spherical and has no spin, and the rest of the core is frozen. The runs have no spin. The electron goes to the Fermi level. Our own classical correction, for a charge and its mirror image with the calculated dipole, takes out the repulsion of the hole's periodic images. Charges are Bader's, from critic2, and count the hole's own. They're only a rough guide to a shift, since a hole makes its atom's basin swell, and the border between two atoms of one element moves easily. So a species' gain of Bader electrons overstates what the hole draws from the slab, most of all where its atom is bonded to the surface. A bond here is a distance within about 0.4 Å of the sum of two covalent radii.", "scale": "The calculation gives only differences, so each functional is made to match one measured line of each element, which no shift depends on: Sn 3d5/2 at 484.9 eV from the Fermi level in white tin (as given by the X-Ray Data Booklet); N 1s at 405.52 eV in NH3 gas (as given by Jana and Herbert, 2023); C 1s at 290.84 eV in CH4 gas (as given by Wang and Chong, 2025); Ni 2p3/2 at 852.8 eV from the Fermi level in NiAl (as given by Hsu et al., 1988); Si 2p3/2 at 107.1 eV in SiH4 gas (our estimate from the 107.3 eV that Ozaki et al., 2016 give for Si 2p, which we take for the doublet's centre).", "known_errors": "Our lab check was on faces of metals, clean and with atoms or small molecules. r²SCAN missed 19 measured shifts of the substrate's own top atoms by 0.07 eV on average, or 20% of their mean size (RPBE by 0.06 eV and PBEsol by 0.06 eV), and by 0.1 at most, and had the right sign in 15 of the 15 of 0.2 eV or more. It missed 34 binding energies by 0.20 eV on average, or 0.05% (RPBE by 0.26 eV and PBEsol by 0.27 eV), and by 0.7 at most. In a change of those from one species or surface to another it missed by 0.29 eV, or 23% of the changes' mean size. That met our own marks. It had no case like this one, with such a species on this sort of substrate, so these values' errors may be larger. The scale of Sn and Ni is set in a metallic crystal, and carries over to other materials less well. On such scales r²SCAN's binding energies of gases were off from measurements by -0.1 to +0.1 eV for Sn, -1.2 to -0.3 eV for Ti, -1.1 to -0.3 eV for Cr, +0.3 to +0.4 eV for Fe and +0.2 to +0.9 eV for Co (at most 0.3%), and no other element was tested. A distance between such a line and another element's has that error too, and shifts between like compounds should be surer. On the molecules by which we chose the PAW files, r²SCAN's shifts differed on average from those of all-electron PySCF, whose whole core relaxes, by 0.03 eV for Sn (1%; 5 molecules; 0.17 eV in the final-state part alone), 0.04 eV for N (1%; 8 molecules; 0.02 eV in the final-state part alone), 0.05 eV for C (1%; 10 molecules; 0.03 eV in the final-state part alone), 0.08 eV for Ni (8%; 3 molecules; 0.23 eV in the final-state part alone) and 0.18 eV for Si (7%; 6 molecules; 0.11 eV in the final-state part alone). In tests on Al, Cu or Ru, a line moved by 0.02 eV on average and 0.07 at most with the holes twice as far apart, at the same coverage (6 holes, in PBEsol); by 0.01 eV on average and 0.02 at most with a finer k-mesh (6 holes, in PBEsol); by 0.04 eV on average and 0.14 at most with a cutoff of 600 eV and exact projectors (6 holes, in r²SCAN). At the top of a tall species the holes' distance moved one by 0.11 eV. No thicker slab of a metal was tested. No shift of a surface species from a free molecule was checked against measurements, and such a one also has the error of the face's vacuum level. The lines are for this coverage, and include the field of the species in the other cells. In three PBEsol tests outside metals, a quarter of the coverage moved a line by 0.14 to 0.37 eV, or 14 to 27% of the species' change to the vacuum level. A line also depends on its structure: bonds 0.02 Å shorter moved one molecule's Hf 4f by 0.22 eV.", "substrate": {"about": "Its own lines are of a hole in a supercell of 96 atoms of the bulk crystal, at the slab's calculated lattice. The scales' crystals have lattices of their own, so even a pure metal's line can differ a little from the one that sets its scale.", "binding_energy_eV": {"Ni 2p3/2": {"r²SCAN": 853.74, "RPBE": 853.68, "PBEsol": 853.66}, "Si 2p3/2": {"r²SCAN": 99.57, "RPBE": 99.68, "PBEsol": 99.77}}, "clean_face's_work_function_eV": {"r²SCAN": 4.72, "RPBE": 4.54, "PBEsol": 4.73}, "work_function_with_the_species_in_r²SCAN_eV": 4.4}, "lines": [{"line": "Sn 3d5/2", "atom": "Sn1", "which_is": "Sn in Sn(NMe2)4, bonded to 4 N, and to Si and Ni of the surface", "atoms_like_it_with_itself": 1, "bond_lengths_ang": {"N": [2.06, 2.07, 2.35, 2.37], "surface Si": [2.7], "surface Ni": [2.9]}, "height_over_the_clean_face's_outermost_heavy_atom_ang": 2.5, "binding_energy_eV": {"r²SCAN": 485.17, "RPBE": 485.14, "PBEsol": 485.08}, "shifts": [{"from": "free Sn(NMe2)4's Sn bonded to 4 N", "eV": {"r²SCAN": -1.59, "RPBE": -1.65, "PBEsol": -1.52}, "initial-state_part_in_r²SCAN_eV": 0.7, "final-state_part_in_r²SCAN_eV": -2.29}], "in_r²SCAN": {"bader_charge_without_and_with_the_hole_e": [1.71, 1.72], "species'_gain_of_bader_electrons_with_the_hole": 0.87, "correction_for_the_hole's_images_already_included_eV": -0.01}}, {"line": "N 1s", "atom": "N2", "which_is": "N in Sn(NMe2)4, bonded to 2 C and Sn, and to Ni of the surface", "atoms_like_it_with_itself": 2, "bond_lengths_ang": {"C": [1.46, 1.47], "Sn": [2.35], "surface Ni": [2.01]}, "height_over_the_clean_face's_outermost_heavy_atom_ang": 2.2, "binding_energy_eV": {"r²SCAN": 397.25, "RPBE": 397.36, "PBEsol": 397.53}, "shifts": [{"from": "free Sn(NMe2)4's N bonded to 2 C and Sn", "eV": {"r²SCAN": -1.41, "RPBE": -1.43, "PBEsol": -1.28}, "initial-state_part_in_r²SCAN_eV": 1.01, "final-state_part_in_r²SCAN_eV": -2.42}], "in_r²SCAN": {"bader_charge_without_and_with_the_hole_e": [-1.18, -1.17], "species'_gain_of_bader_electrons_with_the_hole": 0.65, "range_of_the_like_atoms'_initial-state_shifts_from_this_one_eV": [0.0, 0.17], "correction_for_the_hole's_images_already_included_eV": -0.01}}, {"line": "C 1s", "atom": "C3", "which_is": "C in Sn(NMe2)4, bonded to 3 H and N", "atoms_like_it_with_itself": 8, "bond_lengths_ang": {"H": [1.09, 1.1, 1.1], "N": [1.45]}, "height_over_the_clean_face's_outermost_heavy_atom_ang": 5.1, "doubt": "The hole draws much of an electron from the slab, although it lies over 4 Å above the surface. That state may be weak in a spectrum, whose main line would then lie higher.", "binding_energy_eV": {"r²SCAN": 285.18, "RPBE": 285.22, "PBEsol": 285.21}, "shifts": [{"from": "free Sn(NMe2)4's C bonded to 3 H and N", "eV": {"r²SCAN": -1.07, "RPBE": -1.13, "PBEsol": -1.0}, "initial-state_part_in_r²SCAN_eV": 0.4, "final-state_part_in_r²SCAN_eV": -1.47}], "in_r²SCAN": {"bader_charge_without_and_with_the_hole_e": [0.36, -0.76], "species'_gain_of_bader_electrons_with_the_hole": 0.51, "range_of_the_like_atoms'_initial-state_shifts_from_this_one_eV": [-0.03, 0.31], "correction_for_the_hole's_images_already_included_eV": -0.12}}, {"line": "N 1s", "atom": "N4", "which_is": "N in Sn(NMe2)4, bonded to 2 C and Sn", "atoms_like_it_with_itself": 2, "bond_lengths_ang": {"C": [1.44, 1.45], "Sn": [2.07]}, "height_over_the_clean_face's_outermost_heavy_atom_ang": 3.9, "binding_energy_eV": {"r²SCAN": 397.14, "RPBE": 397.2, "PBEsol": 397.37}, "shifts": [{"from": "free Sn(NMe2)4's N bonded to 2 C and Sn", "eV": {"r²SCAN": -1.51, "RPBE": -1.58, "PBEsol": -1.45}, "initial-state_part_in_r²SCAN_eV": 0.31, "final-state_part_in_r²SCAN_eV": -1.82}], "in_r²SCAN": {"bader_charge_without_and_with_the_hole_e": [-1.28, -1.19], "species'_gain_of_bader_electrons_with_the_hole": 0.6, "range_of_the_like_atoms'_initial-state_shifts_from_this_one_eV": [0.0, 0.11], "correction_for_the_hole's_images_already_included_eV": -0.05}}, {"line": "Ni 2p3/2", "atom": "Ni5", "which_is": "surface Ni bonded to 5 Si, and to Sn of the species", "atoms_like_it_with_itself": 1, "bond_lengths_ang": {"Si": [2.28, 2.31, 2.38, 2.41, 2.52], "species Sn": [2.9]}, "height_over_the_clean_face's_outermost_heavy_atom_ang": 0.0, "binding_energy_eV": {"r²SCAN": 852.89, "RPBE": 852.87, "PBEsol": 852.87}, "shifts": [{"from": "the substrate's own line", "eV": {"r²SCAN": -0.85, "RPBE": -0.81, "PBEsol": -0.8}, "initial-state_part_in_r²SCAN_eV": -0.77, "final-state_part_in_r²SCAN_eV": -0.08}], "in_r²SCAN": {"bader_charge_without_and_with_the_hole_e": [-0.35, 0.0], "correction_for_the_hole's_images_already_included_eV": 0.0}}, {"line": "Si 2p3/2", "atom": "Si6", "which_is": "surface Si bonded to 4 Ni and Si, and to Sn of the species", "atoms_like_it_with_itself": 1, "bond_lengths_ang": {"Ni": [2.32, 2.39, 2.41, 2.42], "Si": [2.47], "species Sn": [2.7]}, "height_over_the_clean_face's_outermost_heavy_atom_ang": 0.1, "binding_energy_eV": {"r²SCAN": 98.99, "RPBE": 99.12, "PBEsol": 99.28}, "shifts": [{"from": "the substrate's own line", "eV": {"r²SCAN": -0.58, "RPBE": -0.56, "PBEsol": -0.49}, "initial-state_part_in_r²SCAN_eV": -0.35, "final-state_part_in_r²SCAN_eV": -0.23}], "in_r²SCAN": {"bader_charge_without_and_with_the_hole_e": [0.16, -0.57], "correction_for_the_hole's_images_already_included_eV": 0.0}}, {"line": "Ni 2p3/2", "atom": "Ni7", "which_is": "surface Ni bonded to 4 Si, and to N of the species", "atoms_like_it_with_itself": 2, "bond_lengths_ang": {"Si": [2.25, 2.29, 2.32, 2.33], "species N": [2.01]}, "height_over_the_clean_face's_outermost_heavy_atom_ang": 0.2, "binding_energy_eV": {"r²SCAN": 853.01, "RPBE": 852.97, "PBEsol": 852.97}, "shifts": [{"from": "the substrate's own line", "eV": {"r²SCAN": -0.73, "RPBE": -0.71, "PBEsol": -0.69}, "initial-state_part_in_r²SCAN_eV": -0.66, "final-state_part_in_r²SCAN_eV": -0.07}], "in_r²SCAN": {"bader_charge_without_and_with_the_hole_e": [-0.28, 0.04], "correction_for_the_hole's_images_already_included_eV": 0.0}}], "agreement_of_the_functionals": {"shifts_whose_sign_they_agree_on": 7, "shifts_whose_sign_they_disagree_on": 0, "their_mean_span": "0.10 eV, or 9% of the shifts' mean size"}, "clean_face's_top_atoms'_binding_energies_in_r²SCAN_eV": ["Si bonded to 4 Ni and Si, 0.0 Å deep: 98.99", "Ni bonded to 4 Si, 0.0 Å deep: 852.90", "Si bonded to 5 Ni, 0.0 Å deep: 99.49", "Ni bonded to 5 Si, 0.1 Å deep: 852.82", "Ni bonded to 6 Si, 1.4 Å deep: 853.49", "Si bonded to 6 Ni and Si, 1.7 Å deep: 99.35", "Ni bonded to 6 Si, 2.0 Å deep: 853.55"], "structure": {"about": "In Å, with z along the outward normal. The atoms with lines are numbered, and the rest of the species and the slab's nearest atoms follow.", "cell_ang": [[15.057, 0.0, 0.0], [-1.294, 15.001, 0.0], [0.0, 0.0, 23.0]], "atoms": ["Sn1 0.00 0.00 0.00", "N2 1.70 1.60 -0.33", "C3 1.59 -0.63 2.53", "N4 -1.07 1.11 1.38", "Ni5 0.77 -1.05 -2.59", "Si6 -0.34 1.08 -2.45", "Ni7 1.96 1.30 -2.30", "C 1.75 -2.38 0.93", "N 1.04 -1.19 1.32", "H 2.83 -2.21 0.75", "H 1.34 -2.81 0.01", "H 1.67 -3.15 1.72", "H 1.19 0.36 2.74", "H 2.69 -0.55 2.50", "H 1.35 -1.28 3.39", "C 1.25 2.94 0.01", "C 2.93 1.33 0.42", "H 1.08 3.05 1.09", "H 0.32 3.18 -0.51", "H 2.01 3.69 -0.29", "H 3.74 1.98 0.08", "H 2.78 1.52 1.49", "H 3.24 0.29 0.28", "C -1.49 0.55 2.64", "C -1.93 2.18 0.95", "H -2.58 0.37 2.68", "H -0.99 -0.40 2.85", "H -1.26 1.24 3.47", "H -3.00 1.89 0.95", "H -1.69 2.52 -0.06", "H -1.84 3.05 1.62", "C -1.53 -2.86 0.49", "N -1.62 -1.68 -0.39", "C -2.87 -1.00 -0.09", "H -0.64 -3.45 0.27", "H -2.41 -3.50 0.35", "H -1.48 -2.55 1.54", "H -2.94 -0.74 0.98", "H -3.74 -1.63 -0.34", "H -2.95 -0.07 -0.66", "Ni -1.44 -2.34 -2.28", "Si 1.94 0.08 -4.19", "Si 2.21 2.92 -3.90", "Si 0.65 -3.36 -2.64", "Si 4.09 0.41 -2.64", "Si -1.16 -0.72 -3.94", "Ni -2.17 1.51 -3.92", "Ni -0.07 3.01 -3.90", "Ni 1.88 -2.19 -4.56", "Si 3.06 -2.11 -2.59", "Si -3.63 -2.64 -2.70", "Si -4.08 1.16 -2.61", "Ni 4.19 2.73 -2.67", "Si -0.64 4.88 -2.58", "Si 3.17 4.82 -2.65", "Ni 0.31 -0.62 -5.79", "Ni -2.74 -4.77 -2.68", "Si -0.74 1.47 -5.74", "Ni -3.48 -0.70 -3.96", "Ni -3.99 3.37 -2.52", "Ni 1.51 1.69 -5.81"]}, "run_times": ["the ground state of a slab in VASP, in PBEsol and then RPBE and then r²SCAN (197 atoms): 2,750 s on 32 vCPUs (Intel Xeon).", "a core hole of a slab in VASP, in PBEsol and then RPBE and then r²SCAN, 7 runs (197 atoms): 1,963 to 5,213 s each on 32 vCPUs (AMD EPYC, Intel Xeon)."]}